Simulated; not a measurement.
{"series": "Decomposition of Al(L) in the gas", "what_changes": "the ligand L", "about": "These values are gathered from the members' own records, and the series may have further members that aren't given here. A pair of members is compared in the methods that have both. The methods disagree on it if two put it in opposite orders, each by more than any stated margin, and it's otherwise too close to tell if one is within that margin. Signs are counted likewise. A percentage is null where the mean size is within the margin. Agreement between methods doesn't show that they're right.", "quantities": [{"quantity": "log10 of the forward rate per second of the first step of decomposition, or of a ceiling on it, at 300 °C", "methods_and_checks": ["Single points in Gaussian bases in the DFT code, on PBE0-D3(BJ) structures, for the single steps that a search with the learned potential OrbMol-v2 found likeliest. Saddles have transition-state theory's rates, and bonds that break without one a ceiling, from rejoining at every collision. The rates are for 10 Pa of the vapour in 100 Pa of N2, and are forward ones alone, so less is lost where the products rejoin. Surfaces, chains and routes of several steps aren't counted, and can be far faster. Against 5 measured rates of silanes' and aluminium alkyls' eliminations at high pressure, the rates were off by a mean factor of 18.1 in ωB97M-V, 19.8 in PBE0-D3(BJ) and 86.0 in r²SCAN-D4. As free-energy barriers, in ωB97M-V, 8 differences between them of over 0.2 eV (0.68 on average) were 29% off, and 100% had the right sign. So ωB97M-V missed our pass mark (tenfold, with differences under 50% off and 85% right in sign). No transition metal's rate was checked, nor the slowing at low pressure."], "members": [{"member": "Al(EtCp)", "note": "In ωB97M-V at 300 °C the fastest is Al(EtCp) → AlH + cyclo[C(CHCH3)CHCHCHCH], which has only a ceiling. It's for single molecules, with no oligomer counted.", "ωB97M-V": -8.8, "PBE0-D3(BJ)": -9.4, "r²SCAN-D4": -7.9, "ωB97M(2)": -8.7, "CCSD(T)": -7.2}, {"member": "Al(MeCp)", "note": "In ωB97M-V at 300 °C the fastest is Al(MeCp) → Al + MeCp, which has only a ceiling. It's for single molecules, with no oligomer counted.", "ωB97M-V": -18.2, "PBE0-D3(BJ)": -17.0, "r²SCAN-D4": -16.3, "ωB97M(2)": -18.4, "CCSD(T)": -17.0}, {"member": "AlBr", "note": "In ωB97M-V at 300 °C the fastest is AlBr → Al + Br, which has only a ceiling. It's for single molecules, with no oligomer counted.", "ωB97M-V": -32.9, "PBE0-D3(BJ)": -32.2, "r²SCAN-D4": -32.5, "ωB97M(2)": -33.1, "CCSD(T)": -32.2}, {"member": "AlCl", "note": "In ωB97M-V at 300 °C the fastest is AlCl → Al + Cl, which has only a ceiling. It's for single molecules, with no oligomer counted.", "ωB97M-V": -39.8, "PBE0-D3(BJ)": -38.1, "r²SCAN-D4": -38.5, "ωB97M(2)": -39.1, "CCSD(T)": -38.0}, {"member": "AlCp", "note": "In ωB97M-V at 300 °C the fastest is AlCp → Al + Cp, which has only a ceiling. It's for single molecules, with no oligomer counted.", "ωB97M-V": -18.6, "PBE0-D3(BJ)": -17.5, "r²SCAN-D4": -16.8, "ωB97M(2)": -18.7, "CCSD(T)": -17.2}, {"member": "AlF", "note": "In ωB97M-V at 300 °C the fastest is AlF → Al + F, which has only a ceiling. It's for single molecules, with no oligomer counted.", "ωB97M-V": -54.7, "PBE0-D3(BJ)": -52.0, "r²SCAN-D4": -53.0, "ωB97M(2)": -54.1, "CCSD(T)": -53.7}, {"member": "AlI", "note": "In ωB97M-V at 300 °C the fastest is AlI → Al + I, which has only a ceiling. It's for single molecules, with no oligomer counted.", "ωB97M-V": -25.2, "PBE0-D3(BJ)": -25.1, "r²SCAN-D4": -24.9, "ωB97M(2)": -25.8, "CCSD(T)": -24.9}], "agreement": {"margin": 0.5, "all methods": {"on_each_member's_sign": {"agree": 7, "disagree": 0}, "on_each_pair's_order": {"agree": 20, "disagree": 0, "too_close_to_tell": 1}}, "PBE0-D3(BJ) against ωB97M-V": {"on_each_member's_sign": {"agree": 7, "disagree": 0}, "on_each_pair's_order": {"agree": 20, "disagree": 0, "too_close_to_tell": 1}, "mean_difference": 0.986, "mean_absolute_difference_as_percent_of_the_mean_size": 4.1, "mean_absolute_difference_in_changes_between_members_as_percent_of_their_mean_size": 7.0}, "r²SCAN-D4 against ωB97M-V": {"on_each_member's_sign": {"agree": 7, "disagree": 0}, "on_each_pair's_order": {"agree": 20, "disagree": 0, "too_close_to_tell": 1}, "mean_difference": 1.19, "mean_absolute_difference_as_percent_of_the_mean_size": 4.2, "mean_absolute_difference_in_changes_between_members_as_percent_of_their_mean_size": 4.3}, "ωB97M(2) against ωB97M-V": {"on_each_member's_sign": {"agree": 7, "disagree": 0}, "on_each_pair's_order": {"agree": 20, "disagree": 0, "too_close_to_tell": 1}, "mean_difference": 0.0429, "mean_absolute_difference_as_percent_of_the_mean_size": 1.3, "mean_absolute_difference_in_changes_between_members_as_percent_of_their_mean_size": 3.0}, "CCSD(T) against ωB97M-V": {"on_each_member's_sign": {"agree": 7, "disagree": 0}, "on_each_pair's_order": {"agree": 20, "disagree": 0, "too_close_to_tell": 1}, "mean_difference": 1.14, "mean_absolute_difference_as_percent_of_the_mean_size": 4.0, "mean_absolute_difference_in_changes_between_members_as_percent_of_their_mean_size": 3.4}}}]}